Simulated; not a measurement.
{"formula": "C4H7N3O", "space_group": "P2_1/c", "property": "spin–orbit splittings at the band edges", "method": {"name": "r²SCAN with spin–orbit coupling", "program": "dft", "known_error": "In our tests on 11 semiconductors with no atom heavier than tellurium, r²SCAN's split-off energies were typically 5% under the measured ones (in Carrier and Wei, arXiv:cond-mat/0403409), while its gaps are usually too narrow, and its spin splittings have had only one test against measurement (Sakano et al., arXiv:1205.3005)."}, "notes": ["The bands, and so the gap, were made self-consistent with spin–orbit coupling, with no atom moved.", "The crystal has an inversion, which with time reversal keeps every level twofold, so no band's spins are split.", "Coordinates of k are in the reciprocal axes of the conventional cell.", "The remaining notes are on the crystal's structure and ground state.", "In a crystal of molecules, the gap in r²SCAN+rVV10 was typically 35 to 45% narrower than by G₀W₀ in our tests."], "structure": {"cell": {"a": 5.587, "b": 13.857, "c": 6.84, "beta": 107.69}, "sites": [["C", "4e", 0.0133, 0.1524, 0.4249], ["C", "4e", 0.2198, 0.6092, 0.4412], ["C", "4e", 0.3095, 0.5615, 0.1132], ["C", "4e", 0.437, 0.6747, 0.5487], ["H", "4e", 0.0469, 0.6336, 0.4673], ["H", "4e", 0.1552, 0.1961, 0.3905], ["H", "4e", 0.2085, 0.1395, 0.8486], ["H", "4e", 0.2574, 0.5351, 0.496], ["H", "4e", 0.3939, 0.7487, 0.4913], ["H", "4e", 0.4542, 0.6742, 0.7125], ["H", "4e", 0.4754, 0.519, 0.1841], ["O", "4e", 0.3383, 0.1426, 0.9855], ["N", "4e", 0.0037, 0.634, 0.8915], ["N", "4e", 0.1754, 0.6084, 0.2195], ["N", "4e", 0.2097, 0.5753, 0.9153]], "relaxed_in": "r²SCAN+rVV10", "starting_structure": "a measured one from the Crystallography Open Database"}, "values": {"r²SCAN_gap_without_the_coupling_eV": 5.16, "r²SCAN_gap_with_the_coupling_eV": 5.16, "valence_top_at": "near k = (0.08, 0.08, 0.42)", "conduction_bottom_at": "zone-boundary point k = (0.5, 0, 0)", "valence_spin_splitting_meV": 0, "valence_spin_splitting_coefficient_α_eV_Å": 0, "conduction_spin_splitting_meV": 0, "conduction_spin_splitting_coefficient_α_eV_Å": 0}, "ground_state": {"method": "r²SCAN+rVV10", "program": "dft", "energy_above_hull_meV_per_atom": 232, "magnetic_order": "none"}, "notes_on_the_results": {"notes": ["Without the coupling, neither edge is a threefold level that lies clear of the other bands, so no split-off energy is given.", "The remaining notes are on the crystal's structure and ground state.", "Its volume ends 6% smaller than in the measured structure from which it began. The calculation leaves out thermal and zero-point expansion."]}, "run_times": {"this_property": ["r²SCAN single point, 2 runs (60 atoms): 7 s (24 k-points) and 12 s (80 k-points) on 16 vCPUs (AMD EPYC).", "r²SCAN single point with band energies, 2 runs (60 atoms, 24 k-points): 10 s (bands at 20 k-points) and 16 s (bands at 42 k-points) on 16 vCPUs (AMD EPYC).", "r²SCAN+SOC single point with band energies (60 atoms, 24 k-points, with a search for the band edges over many further k-points): 20 s on 16 vCPUs (AMD EPYC).", "Together these used 17 vCPU-minutes."]}}